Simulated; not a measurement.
{"formula": "Li2ZnGe", "space_group": "F-43m", "property": "band gap", "method": {"name": "HSE06, without phonons or spin–orbit coupling, but for the values that name the coupling", "program": "dft", "known_error": "In our tests on 27 semiconductors to which it gave under 1 eV, HSE06 missed the measured gap by 0.2 eV on average."}, "notes": ["In our tests on 16 gaps under 4 eV, HSE06 with the coupling was 0.2 eV narrower than measured on average, and it can be 1 eV narrower in an ionic crystal.", "The remaining notes are on the crystal's structure and ground state.", "A real form can lie above another if it is made at high pressure or temperature. DFT can also misrank two forms, as r²SCAN puts rutile above anatase, and hcp Co above bcc."], "values": {"band_gap_eV": 0.36, "gap_type": "indirect", "valence_top_at": "Γ", "conduction_bottom_at": "X", "least_direct_gap_eV": 1.31, "least_direct_gap_at": "Γ", "band_gap_with_spin_orbit_eV": 0.29}, "structure": {"cell": {"a": 6.099}, "sites": [["Li", "4a", 0, 0, 0], ["Li", "4c", 0.25, 0.25, 0.25], ["Zn", "4b", 0.5, 0.5, 0.5], ["Ge", "4d", 0.75, 0.75, 0.75]], "relaxed_in": "r²SCAN", "starting_structure": "a measured one from the Crystallography Open Database"}, "ground_state": {"method": "r²SCAN", "program": "dft", "energy_above_hull_meV_per_atom": 25, "band_gap_eV": 0.29, "magnetic_order": "none"}, "notes_on_the_results": {"notes": ["The gap with spin–orbit coupling is HSE06's, less the 0.07 eV that the coupling takes from the gap in r²SCAN on this structure.", "The remaining notes are on the crystal's structure and ground state.", "The crystal lies 25 meV per atom above another structure of this formula, one from the Materials Project in space group P-3m1."]}, "run_times": {"this_property": ["HSE06 single point with band energies (4 atoms, 7×7×7 k-mesh, bands at 3 k-points): 7 s on 16 vCPUs (AMD EPYC).", "r²SCAN+SOC single point with band energies (4 atoms, 7×7×7 k-mesh, with a search for the band edges over many further k-points): 5 s on 4 vCPUs (AMD EPYC).", "Together these used 2.2 vCPU-minutes.", "Of these, the runs added for a study of the band edges with spin–orbit coupling (methods run: r²SCAN+SOC) used 20 vCPU-seconds.", "A calculation may also rest on runs that weren't added for it."]}}